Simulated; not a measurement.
{"formula": "CaCu2S2", "space_group": "I4_1/amd", "property": "effective masses", "method": {"name": "r²SCAN without spin–orbit coupling or phonons, as the bare bands' conductivity masses, averaged over each edge's carriers at 300 K", "program": "The DFT code and BoltzTraP2 26.3.1", "known_error": "In our tests against HSE06 with spin–orbit coupling, r²SCAN's mean masses were 8% off for the electrons of 12 semiconductors and 13% off for the holes of nine, which were mostly too light."}, "notes": ["A carrier's mass is the harmonic mean over directions.", "The distance to the next band is the least at one k-point, among the states within 0.1 eV of the edge.", "Spin–orbit coupling splits a degenerate valence top, and can make the holes' density-of-states mass lighter.", "The remaining notes are on the crystal's structure and ground state.", "r²SCAN puts Cu's and Ag's filled d levels too high, so such a compound's gap is typically 0.6 to 1.1 eV too narrow, and can close."], "caution": "The crystal's structure or ground state is in some doubt; see the notes after the results.", "structure": {"origin_choice": 2, "cell": {"a": 5.788, "c": 11.76}, "sites": [["Ca", "4a", 0, 0.75, 0.125], ["Cu", "8d", 0, 0, 0.5], ["S", "8e", 0, 0.25, 0.1151]], "relaxed_in": "r²SCAN", "starting_structure": "a calculated one from the Alexandria database"}, "values": {"electron_mass_mₑ": 0.34, "electron_masses_by_direction_mₑ": {"in the ab plane": 0.3, "along c": 0.47}, "electron_density_of_states_mass_mₑ": 0.35, "effective_density_of_conduction_states_at_300_K_per_cm3": 5.3e+18, "conduction_bottom_at": "Γ", "distance_to_the_next_conduction_band_eV": 0.0, "hole_mass_mₑ": 0.9, "hole_masses_by_direction_mₑ": {"in the ab plane": 0.65, "along c": 4.2}, "hole_density_of_states_mass_mₑ": 2.4, "effective_density_of_valence_states_at_300_K_per_cm3": 9.5e+19, "valence_top_at": "Γ", "distance_to_the_next_valence_band_eV": 0.0}, "ground_state": {"method": "r²SCAN", "program": "dft", "energy_above_hull_meV_per_atom": 69, "magnetic_order": "none"}, "notes_on_the_results": {"notes": ["Two bands meet at the valence top, to within 5 meV.", "The remaining notes are on the crystal's structure and ground state.", "Another structure of this formula, a measured one (COD 4001658) in space group P-3m1, lies 52 meV per atom below the crystal."]}, "run_times": {"this_property": ["r²SCAN single point with band energies (10 atoms, 75 k-points, bands at 30 k-points): 14 s on 4 vCPUs (AMD EPYC).", "r²SCAN single point with band energies, 5 runs (10 atoms, 75 k-points): from 8 s (bands at 248 k-points) to 15 s (bands at 243 k-points) on 16 vCPUs (AMD EPYC), summing to 56 s.", "BoltzTraP2, band interpolation and Boltzmann transport (10 atoms, 6 bands, 646 irreducible k-points): 14 s on 4 vCPUs (AMD EPYC).", "Together these used 17 vCPU-minutes."]}}